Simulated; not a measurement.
{"formula": "SrZn2Sb2", "space_group": "P-3m1", "property": "point defect", "of": {"defect": "interstitial H"}, "method": {"name": "r²SCAN+rVV10 supercell at one k-point, searched from several starting structures in PBEsol, corrected for its size, and set against HSE06's band edges", "program": "VASP 6.6.1, with our DFT code for the band edges and the permittivity, and pydefect 0.10.1 for the correction", "known_error": "Hydrogen's levels were 0.07 eV from measured ones on average in eight semiconductors; formation energies were 0.5 eV off for Schottky and Frenkel pairs, nearly all in halides, and a like calculation of neutral oxygen vacancies was 0.8 eV off; those tests had no host whose gap r²SCAN closes."}, "notes": ["Charges from +1 to −1 were calculated, in a supercell of 50 atoms whose images lie 10.9 Å apart. There, at one mean-value k-point, away from Γ, VASP relaxed ten defect structures with PBEsol, and then, with r²SCAN+rVV10, the best at each charge that the defect held. A relaxation stops, often at its first step in the second functional, once it is predicted to gain under 4 meV more in the first or 8 meV in the second, and that gain is counted. One that runs out of steps may have up to 50 meV left. The size correction (after Kumagai and Oba) uses a static permittivity of 18 to 21 by axis, from our DFT code's perturbation theory with r²SCAN. That functional gives this crystal next to no gap, so the permittivity is a rough one, from a coarse k-mesh that avoids the points of high symmetry.", "H₂ is taken as no richer than at 1000 K and 1 bar, and all else is at 0 K."], "caution": "Some of these results are doubtful; see the notes after them.", "structure": {"cell": {"a": 4.486, "c": 7.684}, "sites": [["Sr", "1a", 0, 0, 0], ["Zn", "2d", "1/3", "2/3", 0.3669], ["Sb", "2d", "1/3", "2/3", 0.729]], "relaxed_in": "r²SCAN+rVV10", "starting_structure": "a measured one from the Crystallography Open Database"}, "values": {"host_band_gap_eV": 0.38, "stable_charges": [0, -1], "transition_levels": [{"charges": "0/-1", "above_valence_band_eV": 0.01, "below_conduction_band_eV": 0.36, "kind": "shallow acceptor"}], "formation_energy_with_fermi_level_at_valence_band_top_eV": {"+1": 1.48, "0": 1.42, "-1": 1.43}, "formation_energy_with_fermi_level_in_mid_gap_eV": 1.24, "growth_for_these_energies": {"favours_the_defect": "most", "chemical_potentials_from_elements_at_0_K_eV": {"H": -0.71}, "in_equilibrium_with": ["H₂ gas at 1000 K and 1 bar"]}}, "ground_state": {"method": "r²SCAN+rVV10", "program": "our DFT code", "energy_above_hull_meV_per_atom": 0, "magnetic_order": "none"}, "notes_on_the_results": {"notes": ["Aligned by the mean electrostatic potential, HSE06's valence-band top lies 0.15 eV below r²SCAN+rVV10's, and its conduction-band bottom 0.25 eV above r²SCAN+rVV10's, whose bands overlap by 0.02 eV with the supercell's settings. Since its bands meet or nearly do, r²SCAN+rVV10's edges needn't be the same states as HSE06's, so whatever rests on them is rough. Spin–orbit coupling is left out, and may narrow that gap by up to a few tenths of an eV. Unless it is said below, a deep level stays put while those edges move, so its depth changes by that edge's shift.", "The level (0/−1) is shallow: no deeper state of its hole was found by a search that began in PBEsol, and a hydrogen-like model with a calculated band mass of 0.33 free-electron masses binds it by roughly 0.013 eV. No positive state was found to be stable in the gap (though the crossing (+1/−1) lies only 0.03 eV inside the valence band).", "At a charge of −1, it has 1 Zn at 1.73 Å and 3 Sr at 2.42 to 2.47 Å, and one Zn atom has moved 0.8 Å towards it.", "At a charge of +1 it or the atoms near it can rearrange, but the best such structure that was found misses being stable by 0.07 eV where it comes nearest: it has 1 Sb at 1.81 Å.", "Only its likeliest places were calculated, so a lower one may have been missed. With so narrow a gap in r²SCAN the bands are far from parabolic, so the band mass is rough, and so is a shallow level's depth. Only the nearest neighbours are listed, so longer bonds may be left out.", "The remaining notes are on the crystal's structure and ground state.", "Learned potentials relaxed some other structures of this formula and put them higher, and DFT didn't calculate them, so one may still be lower.", "The ground state's bands, in r²SCAN+rVV10, touch or overlap only slightly, and that functional can close a real gap."]}, "run_times": {"this_property": ["Our DFT code, r²SCAN single point, 2 runs (5 atoms): 6 s (75 k-points) and 9 s (847 k-points) on 4 vCPUs (AMD EPYC).", "Our DFT code, r²SCAN single point with band energies, 2 runs (5 atoms, 375 k-points): 7 s (bands at 9 k-points) and 15 s (bands at 203 k-points) on 4 vCPUs (AMD EPYC).", "Our DFT code, r²SCAN single point with band energies (5 atoms, 375 k-points, bands at 679 k-points): 8 s on 16 vCPUs (AMD EPYC).", "Our DFT code, HSE06 single point with band energies, 4 runs (5 atoms, 144 k-points): from 32 s (bands at 1 k-point) to 52 s (bands at 4 k-points) on 16 vCPUs (AMD EPYC), summing to 3.0 min.", "Our DFT code, r²SCAN single point with band energies (5 atoms, 196 k-points, bands at 4 k-points): 6 s on 4 vCPUs (AMD EPYC).", "Our DFT code, r²SCAN DFPT permittivity and Born charges with their ground state (5 atoms, 75 k-points): 2.4 min on 4 vCPUs (AMD EPYC).", "Our DFT code, r²SCAN DFPT Γ-point phonons with their ground state (5 atoms, 75 k-points): 4.7 min on 4 vCPUs (AMD EPYC).", "pydefect, finite-size charge corrections, 10 runs: 2 to 3 s each on 4 vCPUs (AMD EPYC), summing to 23 s.", "Its runs, timed or not, include those on the perfect crystal, and any on an element, but not those behind its hull of competing phases."]}}